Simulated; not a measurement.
{"series": "The ions of Sc(SH)ₙ, in the gas", "what_changes": "the number of SH ligands, n", "about": "These values are gathered from the members' own records, and the series may have further members that aren't given here. A pair of members is compared in the methods that have both. The methods disagree on it if two put it in opposite orders, each by more than any stated margin, and it's otherwise too close to tell if one is within that margin. Signs are counted likewise. A percentage is null where the mean size is within the margin. Agreement between methods doesn't show that they're right.", "quantities": [{"quantity": "the vertical ionisation energy, in eV", "methods_and_checks": ["Single points in PySCF, in a triple-zeta basis with diffuse functions (quadruple zeta for CCSD(T)), on ωB97X-D3(BJ) structures, with a shared spin–orbit shift and, unless the value is vertical, zero-point energy. A member may never have been made. The check that follows covers only the members that are marked as within it. On 24 measured vertical ionisation energies of transition metals' compounds (d⁰ and d¹⁰ halides and oxides, metallocenes and two carbonyls), ωB97M-V is off by a mean of 0.22 eV (2.3%), which passes the limit of 5% that was set beforehand, as do its trends."], "members": [{"member": "Sc(SH)", "note": "The methods disagree on the spin of Sc(SH): the triplet is lower in PBE0-D3(BJ) and r²SCAN-D4, by up to 0.03 eV. The relaxed Sc(SH) is taken as the singlet in every method. In ωB97M-V, Sc(SH) is a mixture of spins (⟨S²⟩ is 0.35, against 0.00 for a pure singlet), and no energy is corrected for that.", "ωB97M-V": 6.32, "PBE0-D3(BJ)": 6.25, "r²SCAN-D4": 6.24, "B2GP-PLYP-D3(BJ)": 6.35, "CCSD(T)": 6.49}, {"member": "Sc(SH)2", "ωB97M-V": 7.16, "PBE0-D3(BJ)": 7.11, "r²SCAN-D4": 7.01, "B2GP-PLYP-D3(BJ)": 7.08, "CCSD(T)": 7.11}, {"member": "Sc(SH)3", "ωB97M-V": 10.03, "PBE0-D3(BJ)": 9.53, "r²SCAN-D4": 9.28, "B2GP-PLYP-D3(BJ)": 9.96, "CCSD(T)": 10.1}], "agreement": {"margin": 0.05, "all methods": {"on_each_member's_sign": {"agree": 3, "disagree": 0}, "on_each_pair's_order": {"agree": 3, "disagree": 0}}, "PBE0-D3(BJ) against ωB97M-V": {"on_each_member's_sign": {"agree": 3, "disagree": 0}, "on_each_pair's_order": {"agree": 3, "disagree": 0}, "mean_difference": -0.207, "mean_absolute_difference_as_percent_of_the_mean_size": 2.6, "mean_absolute_difference_in_changes_between_members_as_percent_of_their_mean_size": 12.1}, "r²SCAN-D4 against ωB97M-V": {"on_each_member's_sign": {"agree": 3, "disagree": 0}, "on_each_pair's_order": {"agree": 3, "disagree": 0}, "mean_difference": -0.327, "mean_absolute_difference_as_percent_of_the_mean_size": 4.2, "mean_absolute_difference_in_changes_between_members_as_percent_of_their_mean_size": 18.1}, "B2GP-PLYP-D3(BJ) against ωB97M-V": {"on_each_member's_sign": {"agree": 3, "disagree": 0}, "on_each_pair's_order": {"agree": 3, "disagree": 0}, "mean_difference": -0.04, "mean_absolute_difference_as_percent_of_the_mean_size": 0.8, "mean_absolute_difference_in_changes_between_members_as_percent_of_their_mean_size": 3.0}, "CCSD(T) against ωB97M-V": {"on_each_member's_sign": {"agree": 3, "disagree": 0}, "on_each_pair's_order": {"agree": 3, "disagree": 0}, "mean_difference": 0.0633, "mean_absolute_difference_as_percent_of_the_mean_size": 1.2, "mean_absolute_difference_in_changes_between_members_as_percent_of_their_mean_size": 5.9}}}, {"quantity": "the adiabatic ionisation energy, in eV", "methods_and_checks": ["Single points in PySCF, in a triple-zeta basis with diffuse functions (quadruple zeta for CCSD(T)), on ωB97X-D3(BJ) structures, with a shared spin–orbit shift and, unless the value is vertical, zero-point energy. A member may never have been made. Each ion has the lowest form that any start reached. Other isomers weren't searched for, and may lie lower. The check that follows covers only the members that are marked as within it. On 23 measured adiabatic ionisation energies of transition metals' compounds (small oxides, carbonyls, Cp compounds and three monofluorides), ωB97M-V is off by a mean of 0.22 eV (2.9%), which passes the limit of 5% that was set beforehand, as do its trends."], "members": [{"member": "Sc(SH)", "note": "The methods disagree on the spin of Sc(SH): the triplet is lower in PBE0-D3(BJ) and r²SCAN-D4, by up to 0.03 eV. The relaxed Sc(SH) is taken as the singlet in every method. In ωB97M-V, Sc(SH) is a mixture of spins (⟨S²⟩ is 0.35, against 0.00 for a pure singlet), and no energy is corrected for that.", "ωB97M-V": 6.33, "PBE0-D3(BJ)": 6.25, "r²SCAN-D4": 6.24, "B2GP-PLYP-D3(BJ)": 6.36, "CCSD(T)": 6.5}, {"member": "Sc(SH)2", "ωB97M-V": 6.77, "PBE0-D3(BJ)": 6.68, "r²SCAN-D4": 6.55, "B2GP-PLYP-D3(BJ)": 6.67, "CCSD(T)": 6.71}, {"member": "Sc(SH)3", "ωB97M-V": 9.06, "PBE0-D3(BJ)": 8.83, "r²SCAN-D4": 8.78, "B2GP-PLYP-D3(BJ)": 9.01, "CCSD(T)": 9.16}], "agreement": {"margin": 0.05, "all methods": {"on_each_member's_sign": {"agree": 3, "disagree": 0}, "on_each_pair's_order": {"agree": 3, "disagree": 0}}, "PBE0-D3(BJ) against ωB97M-V": {"on_each_member's_sign": {"agree": 3, "disagree": 0}, "on_each_pair's_order": {"agree": 3, "disagree": 0}, "mean_difference": -0.133, "mean_absolute_difference_as_percent_of_the_mean_size": 1.8, "mean_absolute_difference_in_changes_between_members_as_percent_of_their_mean_size": 5.5}, "r²SCAN-D4 against ωB97M-V": {"on_each_member's_sign": {"agree": 3, "disagree": 0}, "on_each_pair's_order": {"agree": 3, "disagree": 0}, "mean_difference": -0.197, "mean_absolute_difference_as_percent_of_the_mean_size": 2.7, "mean_absolute_difference_in_changes_between_members_as_percent_of_their_mean_size": 7.0}, "B2GP-PLYP-D3(BJ) against ωB97M-V": {"on_each_member's_sign": {"agree": 3, "disagree": 0}, "on_each_pair's_order": {"agree": 3, "disagree": 0}, "mean_difference": -0.04, "mean_absolute_difference_as_percent_of_the_mean_size": 0.8, "mean_absolute_difference_in_changes_between_members_as_percent_of_their_mean_size": 4.8}, "CCSD(T) against ωB97M-V": {"on_each_member's_sign": {"agree": 3, "disagree": 0}, "on_each_pair's_order": {"agree": 3, "disagree": 0}, "mean_difference": 0.07, "mean_absolute_difference_as_percent_of_the_mean_size": 1.5, "mean_absolute_difference_in_changes_between_members_as_percent_of_their_mean_size": 8.4}}}, {"quantity": "the adiabatic electron affinity, in eV", "methods_and_checks": ["Single points in PySCF, in a triple-zeta basis with diffuse functions (quadruple zeta for CCSD(T)), on ωB97X-D3(BJ) structures, with a shared spin–orbit shift and, unless the value is vertical, zero-point energy. A member may never have been made. Each ion has the lowest form that any start reached. Other isomers weren't searched for, and may lie lower. The check that follows covers only the members that are marked as within it. On 36 measured adiabatic electron affinities of transition metals' compounds (mostly oxides and carbonyls, with only two halides), ωB97M-V is off by a mean of 0.20 eV (9.8%), which passes the limit of 12% that was set beforehand, as do its trends."], "members": [{"member": "Sc(SH)", "note": "The methods disagree on the spin of Sc(SH): the triplet is lower in PBE0-D3(BJ) and r²SCAN-D4, by up to 0.03 eV. The relaxed Sc(SH) is taken as the singlet in every method. In ωB97M-V, Sc(SH) is a mixture of spins (⟨S²⟩ is 0.35, against 0.00 for a pure singlet), and no energy is corrected for that.", "ωB97M-V": 1.01, "PBE0-D3(BJ)": 1.05, "r²SCAN-D4": 0.95, "B2GP-PLYP-D3(BJ)": 1.04, "CCSD(T)": 1.13}, {"member": "Sc(SH)2", "ωB97M-V": 1.46, "PBE0-D3(BJ)": 1.29, "r²SCAN-D4": 1.29, "B2GP-PLYP-D3(BJ)": 1.47, "CCSD(T)": 1.59}, {"member": "Sc(SH)3", "ωB97M-V": 1.59, "PBE0-D3(BJ)": 1.52, "r²SCAN-D4": 1.5, "B2GP-PLYP-D3(BJ)": 1.43, "CCSD(T)": 1.47}], "agreement": {"margin": 0.05, "all methods": {"on_each_member's_sign": {"agree": 3, "disagree": 0}, "on_each_pair's_order": {"agree": 2, "disagree": 1}}, "PBE0-D3(BJ) against ωB97M-V": {"on_each_member's_sign": {"agree": 3, "disagree": 0}, "on_each_pair's_order": {"agree": 3, "disagree": 0}, "mean_difference": -0.0667, "mean_absolute_difference_as_percent_of_the_mean_size": 6.9, "mean_absolute_difference_in_changes_between_members_as_percent_of_their_mean_size": 36.2}, "r²SCAN-D4 against ωB97M-V": {"on_each_member's_sign": {"agree": 3, "disagree": 0}, "on_each_pair's_order": {"agree": 3, "disagree": 0}, "mean_difference": -0.107, "mean_absolute_difference_as_percent_of_the_mean_size": 7.9, "mean_absolute_difference_in_changes_between_members_as_percent_of_their_mean_size": 19.0}, "B2GP-PLYP-D3(BJ) against ωB97M-V": {"on_each_member's_sign": {"agree": 3, "disagree": 0}, "on_each_pair's_order": {"agree": 2, "disagree": 0, "too_close_to_tell": 1}, "mean_difference": -0.04, "mean_absolute_difference_as_percent_of_the_mean_size": 4.9, "mean_absolute_difference_in_changes_between_members_as_percent_of_their_mean_size": 32.8}, "CCSD(T) against ωB97M-V": {"on_each_member's_sign": {"agree": 3, "disagree": 0}, "on_each_pair's_order": {"agree": 2, "disagree": 1}, "mean_difference": 0.0433, "mean_absolute_difference_as_percent_of_the_mean_size": 9.1, "mean_absolute_difference_in_changes_between_members_as_percent_of_their_mean_size": 43.1}}}, {"quantity": "the peak of the total cross section for ionisation by electrons, in Å²", "methods_and_checks": ["The binary-encounter-Bethe (BEB) model, on PySCF's Hartree–Fock orbitals with its threshold moved to DFT's ionisation energy, or on G₀W₀'s levels from ωB97X-D3(BJ). Both have core potentials beyond Ne. On 1 measured peak cross section of a transition metal's compound, BEB on Hartree–Fock's levels is off by 0.30 Å² (2.0%), but that is too few to judge."], "members": [{"member": "Sc(SH)", "note": "Hartree–Fock's electronic state is only partly like DFT's, so the sum on its levels is rougher than usual. The methods disagree on the spin of Sc(SH): the triplet is lower in PBE0-D3(BJ) and r²SCAN-D4, by up to 0.03 eV. The relaxed Sc(SH) is taken as the singlet in every method. Its own record has more doubts.", "BEB on Hartree–Fock's levels": 9.2, "BEB on G₀W₀'s levels": 10.1}, {"member": "Sc(SH)2", "BEB on Hartree–Fock's levels": 12.4, "BEB on G₀W₀'s levels": 13.5}, {"member": "Sc(SH)3", "BEB on Hartree–Fock's levels": 15.5, "BEB on G₀W₀'s levels": 16.7}], "agreement": {"BEB on G₀W₀'s levels against BEB on Hartree–Fock's levels": {"on_each_member's_sign": {"agree": 3, "disagree": 0}, "on_each_pair's_order": {"agree": 3, "disagree": 0}, "mean_difference": 1.07, "mean_absolute_difference_as_percent_of_the_mean_size": 8.6, "mean_absolute_difference_in_changes_between_members_as_percent_of_their_mean_size": 4.8}}}, {"quantity": "the mean static electronic polarisability, in Å³", "methods_and_checks": ["ωB97M-V without its VV10 term, in PySCF, with all electrons in x2c-TZVPPall and diffuse functions. The polarisability is the electronic part alone, from the dipole in small static fields. The check that follows covers only the members that are marked as within it. On 16 measured polarisabilities (of hydrides, halides, three metallocenes and OsO4), ωB97M-V is off by a mean of 0.31 Å³ (3.6%), which passes the limit of 6% that was set beforehand, as do its trends."], "members": [{"member": "Sc(SH)", "note": "The methods disagree on the spin of Sc(SH): the triplet is lower in PBE0-D3(BJ) and r²SCAN-D4, by up to 0.03 eV. The relaxed Sc(SH) is taken as the singlet in every method. In ωB97M-V, Sc(SH) is a mixture of spins (⟨S²⟩ is 0.35, against 0.00 for a pure singlet), and no energy is corrected for that.", "ωB97M-V": 17.6}, {"member": "Sc(SH)2", "ωB97M-V": 14.5}, {"member": "Sc(SH)3", "ωB97M-V": 15.5}]}]}